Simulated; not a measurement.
{"formula": "La3Pt4In7", "space_group": "C2/m", "property": "electric field gradients and quadrupole couplings", "method": {"name": "r²SCAN", "program": "dft", "known_error": "These runs use's own PAW data, which differ from the ground state's."}, "notes": ["The gradients are for atoms at rest. Vzz is the tensor's principal value of largest size. A coupling is the size of eQVzz/h, for the isotope's tabulated quadrupole moment Q (Stone, IAEA, INDC(NDS)-0833, 2021). A site's number counts its element's sites in the structure's order.", "Spin–orbit coupling is left out, which can move the gradients at and beside Pt and In. In our tests it moved some heavy elements' by next to nothing, and Bi's in Bi₂Se₃ by over half."], "caution": "Some of these results are doubtful; see the notes after them.", "values": {"sites": {"La1": {"Vzz_1e21_V_per_m2": 4.77, "asymmetry": 0.77, "isotope": "139La", "quadrupole_coupling_size_MHz": 23.7, "highest_NQR_line_MHz": 4.76}, "La2": {"Vzz_1e21_V_per_m2": 11.3, "asymmetry": 0.54, "isotope": "139La", "quadrupole_coupling_size_MHz": 56.5, "highest_NQR_line_MHz": 11.7}, "Pt1": {"Vzz_1e21_V_per_m2": 16.1, "asymmetry": 0.73, "Vzz_axis": "at 77° to its shortest bond (to In)"}, "Pt2": {"Vzz_1e21_V_per_m2": -7.87, "asymmetry": 0.89, "Vzz_axis": "at 19° to its shortest bond (to In)"}, "In1": {"Vzz_1e21_V_per_m2": -9.58, "asymmetry": 0.07, "isotope": "115In", "quadrupole_coupling_size_MHz": 179, "highest_NQR_line_MHz": 29.8}, "In2": {"Vzz_1e21_V_per_m2": 14.2, "asymmetry": 0.49, "isotope": "115In", "quadrupole_coupling_size_MHz": 265, "highest_NQR_line_MHz": 43.2}, "In3": {"Vzz_1e21_V_per_m2": 8.63, "asymmetry": 0.66, "isotope": "115In", "quadrupole_coupling_size_MHz": 161, "highest_NQR_line_MHz": 25.9}, "In4": {"Vzz_1e21_V_per_m2": -9.87, "asymmetry": 0.65, "isotope": "115In", "quadrupole_coupling_size_MHz": 184, "highest_NQR_line_MHz": 29.6}}}, "structure": {"cell": {"a": 16.855, "b": 4.541, "c": 10.205, "beta": 123.81}, "sites": [["La", "2a", 0, 0, 0], ["La", "4i", 0.3077, 0, 0.2986], ["Pt", "4i", 0.1184, 0, 0.8441], ["Pt", "4i", 0.3384, 0, 0.7262], ["In", "2c", 0, 0, 0.5], ["In", "4i", 0.162, 0, 0.4294], ["In", "4i", 0.3186, 0, 0.9719], ["In", "4i", 0.4944, 0, 0.7121]], "relaxed_in": "r²SCAN", "starting_structure": "a calculated one from the Alexandria database"}, "ground_state": {"method": "r²SCAN", "program": "dft", "energy_above_hull_meV_per_atom": 10, "magnetic_order": "none"}, "notes_on_the_results": {"notes": ["By Löwdin's projections in the DFT code, Pt1's d orbitals hold 9.08 electrons, and dxy + dx²−y² − (dxz + dyz)/2 − dz² is −0.02, with z along the axis of Vzz; Pt2's d orbitals hold 9.05 electrons, and dxy + dx²−y² − (dxz + dyz)/2 − dz² is +0.03, with z along the axis of Vzz. These counts move charge from anions to cations, so they compare only between sites with like neighbours, and to about 0.03 electron. A positive imbalance makes Vzz more positive, but uneven p orbitals, which aren't counted, often outweigh it.", "The gradient at Pt1 and Pt2 is what is left of large parts that cancel.", "At La1, La2, In1, In2, In3 and In4, a coarser mesh of k-points may change the gradient by up to a quarter, or by 0.04 × 10²¹ V/m² where it is small.", "We haven't compared a gradient at Pt1 and Pt2 with measurement, so the known error doesn't cover it.", "Where the asymmetry is near 1, Vzz's sign and axis say little."]}, "run_times": {"this_property": ["r²SCAN single point with electric field gradients (14 atoms, 675 k-points): 2.1 min on 16 vCPUs (Intel Xeon).", "r²SCAN single point with electric field gradients on a coarser k-mesh as a check (14 atoms, 288 k-points): 1.8 min on 4 vCPUs (Intel Xeon).", "r²SCAN single point (14 atoms, 288 k-points): 30 s on 16 vCPUs (AMD EPYC).", "Together these used 48 vCPU-minutes."]}}